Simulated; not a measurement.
{"formula": "Sb2Se3", "space_group": "C2/m", "property": "point defect", "of": {"defect": "Al on Sb's site", "site": ["Sb", "4i", 0.3044, 0, 0.8632]}, "method": {"name": "r²SCAN+rVV10 supercell at one k-point, searched from several starting structures in PBEsol, corrected for its size, and set against HSE06's band edges", "program": "VASP 6.6.1, with our DFT code for the band edges and the permittivity, and pydefect 0.10.1 for the correction", "known_error": "This sort of defect wasn't checked systematically, but donors' levels deeper than 0.1 eV were 0.4 eV from measured ones on average, and anion vacancies' 0.6 eV; formation energies were 0.5 eV off for Schottky and Frenkel pairs, nearly all in halides, and a like calculation of neutral oxygen vacancies was 0.8 eV off."}, "notes": ["Only the nearest neighbours are listed, so longer bonds may be left out.", "The remaining notes are on the crystal's structure and ground state.", "Without spin–orbit coupling, a narrow gap in r²SCAN+rVV10 of a compound of Sb, Te, Hg or Tl can be too wide as well as too narrow."], "caution": "Some of these results are doubtful; see the notes after them.", "structure": {"cell": {"a": 14.096, "b": 4, "c": 9.913, "beta": 96.68}, "sites": [["Sb", "4i", 0.1142, 0, 0.4524], ["Sb", "4i", 0.3044, 0, 0.8632], ["Se", "4i", 0.1245, 0, 0.9616], ["Se", "4i", 0.2761, 0, 0.3452], ["Se", "4i", 0.4689, 0, 0.7088]], "relaxed_in": "r²SCAN+rVV10", "starting_structure": "a guess, made by putting other elements into another crystal's structure, and relaxing or resizing it with learned potentials"}, "values": {"host_band_gap_eV": 0.83, "stable_charges": [0], "further_charges_may_be_stable": true, "transition_levels": [], "formation_energy_with_fermi_level_at_valence_band_top_eV": {"0": -0.01}, "formation_energy_with_fermi_level_in_mid_gap_eV": -0.01, "growth_for_these_energies": {"favours_the_defect": "most", "chemical_potentials_from_elements_at_0_K_eV": {"Al": -2.23, "Sb": -0.44}, "in_equilibrium_with": ["solid Al₂Se₃ from the Materials Project"]}}, "ground_state": {"method": "r²SCAN+rVV10", "program": "our DFT code", "energy_above_hull_meV_per_atom": 16, "magnetic_order": "none"}, "notes_on_the_results": {"notes": ["Charges from 0 to −2 were calculated, in a supercell of 50 atoms whose images lie 9.9 Å apart. There, at one mean-value k-point, away from Γ, VASP relaxed nine defect structures with PBEsol, and then, with r²SCAN+rVV10, the best at each charge that the defect held. A relaxation stops, often at its first step in the second functional, once it is predicted to gain under 4 meV more in the first or 8 meV in the second, and that gain is counted. One that runs out of steps may have up to 50 meV left. The size correction (after Kumagai and Oba) uses a static permittivity of 19 to 121 by axis. Of two sites it is on the one that is lowest at a charge of −2, by 0.19 eV in PBEsol. Its other charges were started only there, and on another site its levels may differ.", "Aligned by the mean electrostatic potential, HSE06's valence-band top lies 0.13 eV below r²SCAN+rVV10's, and its conduction-band bottom 0.11 eV above r²SCAN+rVV10's, whose gap is 0.59 eV with the supercell's settings. These values leave out spin–orbit coupling, which narrows the ground state's gap by 0.07 eV. Unless it is said below, a deep level stays put while those edges move, so its depth changes by that edge's shift.", "The defect is neutral at every Fermi level, with no level in the gap.", "At a charge of 0, it has 6 Se at 2.53 to 2.71 Å, where Sb had 6 Se at 2.76 to 3.00 Å.", "No run was made at a positive charge, since the search stops where PBEsol shows no level of the defect's own for more holes, so such a state isn't ruled out.", "When neutral it costs about nothing, so it mixes freely with the host.", "The remaining notes are on the crystal's structure and ground state.", "The crystal lies 16 meV per atom above another structure of this formula, a measured one (COD 1537807) in space group Pnma, whose strongest bonds, judged by their lengths, form chains."]}, "run_times": {"this_property": ["Our DFT code, r²SCAN single point, 2 runs (10 atoms): 9 s (40 k-points) and 14 s (144 k-points) on 4 vCPUs (AMD EPYC).", "Our DFT code, r²SCAN single point with band energies (10 atoms, 96 k-points, bands at 141 k-points): 16 s on 16 vCPUs (AMD EPYC).", "Our DFT code, r²SCAN single point with band energies, 4 runs (10 atoms): from 12 s (96 k-points, bands at 10 k-points) to 18 s (96 k-points, bands at 39 k-points) on 4 vCPUs (AMD EPYC), summing to 61 s.", "Our DFT code, HSE06 single point with band energies (10 atoms, 60 k-points, bands at 7 k-points): 3.3 min on 16 vCPUs (AMD EPYC).", "Our DFT code, r²SCAN DFPT Γ-point phonons, permittivity and Born charges with their ground state (10 atoms, 144 k-points, further k-points of its own for the field's response): 2.8 min on 16 vCPUs (AMD EPYC).", "pydefect, finite-size charge corrections, 6 runs: 2 to 4 s each on 4 vCPUs (Intel Xeon), summing to 16 s.", "Its runs, timed or not, include those on the perfect crystal, and any on an element, but not those behind its hull of competing phases."]}}